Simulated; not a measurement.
{"formula": "Ca(BF4)2", "space_group": "C2/c", "property": "Bader charges", "method": {"name": "r²SCAN, with Bader's analysis of the density", "program": "our DFT code", "known_error": "In our tests on over 100 crystals, our DFT code's and VASP's mean charges of an element differed by 0.01 e in the median, and by about 0.3 e at most, in perchlorates, where our DFT code's match a calculation with all the electrons."}, "notes": ["A Bader charge is not an oxidation state: in a salt it's usually smaller, and in an alloy it also counts how the atoms share the space.", "Our own script averages the atoms' charges, and gives any maximum of the density on a bond between two like atoms of a non-metal or metalloid to those atoms.", "The remaining notes are on the crystal's structure and ground state.", "The gap of a halide in r²SCAN is typically 25 to 35% too narrow, by our tests."], "caution": "The crystal's structure or ground state is in some doubt; see the notes after the results.", "values": {"mean_charges_e": {"Ca": 1.74, "B": 2.52, "F": -0.85}, "mean_basin_volumes_Å3": {"Ca": 11.6, "B": 1.0, "F": 15.3}}, "structure": {"cell": {"a": 11.176, "b": 7.269, "c": 10.229, "beta": 125.52}, "sites": [["Ca", "4e", 0, 0.144, 0.25], ["B", "8f", 0.1959, 0.0769, 0.6029], ["F", "8f", 0.1171, 0.2389, 0.5256], ["F", "8f", 0.145, 0.003, 0.1864], ["F", "8f", 0.1712, 0.0408, 0.981], ["F", "8f", 0.1545, 0.3829, 0.2894]], "relaxed_in": "r²SCAN", "starting_structure": "a calculated one from the Alexandria database"}, "ground_state": {"method": "r²SCAN", "program": "our DFT code", "energy_above_hull_meV_per_atom": 34, "magnetic_order": "none"}, "notes_on_the_results": {"notes": ["The basins leave out 20% of the cell, where the density is under 0.001 electrons per bohr³.", "The remaining notes are on the crystal's structure and ground state.", "The crystal's relaxation moved far from the starting structure.", "The crystal lies 34 meV per atom above another structure of this formula, in space group Pbca."]}, "run_times": {"this_property": ["Our DFT code, r²SCAN single point with Bader charges (22 atoms, 120 k-points): 22 s on 16 vCPUs (Intel Xeon)."]}}